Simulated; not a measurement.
{"formula": "SnP2S6", "space_group": "R3", "property": "formation and cohesive energy", "units": {"formation energy": "eV per atom", "cohesive energy": "eV per atom"}, "notes": ["These energies are for 0 K, without zero-point motion, and without spin–orbit coupling unless their method names it.", "The starting structure is a calculated one from the Materials Project, with 9 atoms in the primitive cell.", "A method without structure_from relaxed the crystal itself. Its time sums all of its runs on this crystal, with any search of magnetic orders. A method with structure_from starts from that ground state, whose runs its time leaves out, and so does one with relaxed_again_from, which then relaxes the crystal by its own method. Runs on elements and free atoms, which many crystals share, are mostly left out too. Machines differ, so like runs' times can differ severalfold. K-points are counted before symmetry."], "caution": "Some of these results are doubtful; see the notes after them.", "calculated": {"the local density approximation": [{"method": "LDA", "program": "our DFT code", "notes": ["Its PAW files were made for PBE, and in tests two programs' LDA formation energies typically differed by 0.01 eV per atom, and by 0.02 in oxides."], "values": {"formation energy": -0.306}, "vCPU_hours": 0.046, "longest_run": "Our DFT code, LDA relaxation (9 atoms, 4×4×4 k-mesh, 8 steps): 8 s on 4 vCPUs (AMD EPYC)", "notes_on_the_results": {"notes": ["Its formation energy is from white Sn (space group I4_1/amd; LDA puts this form 18 meV per atom lower than grey Sn), black P (space group Cmce; measured enthalpies usually start from red P or else from white P, which lies higher) and orthorhombic S₈ (space group Fddd)."]}}], "GGAs": [{"method": "BLYP", "program": "our DFT code", "caution": "Some of these results are doubtful; see the notes after them.", "values": {"formation energy": -0.23}, "vCPU_hours": 0.11, "longest_run": "Our DFT code, BLYP relaxation (9 atoms, 50 k-points, 29 steps): 32 s on 4 vCPUs (AMD EPYC)", "notes_on_the_results": {"notes": ["Its relaxation moved far from the starting structure, so its bonding may differ from the real crystal's."]}}, {"method": "PBE", "program": "VASP 6.6.1", "values": {"formation energy": -0.279}}, {"method": "PBE", "program": "our DFT code", "values": {"formation energy": -0.281}, "vCPU_hours": 0.071, "longest_run": "Our DFT code, PBE relaxation (9 atoms, 50 k-points, 11 steps): 10 s on 4 vCPUs (AMD EPYC)"}, {"method": "PBEsol", "program": "our DFT code", "values": {"formation energy": -0.3}, "vCPU_hours": 0.064, "longest_run": "Our DFT code, PBEsol relaxation (9 atoms, 50 k-points, 8 steps): 7 s on 4 vCPUs (AMD EPYC)", "notes_on_the_results": {"notes": ["Its formation energy is from white Sn (space group I4_1/amd; PBEsol puts this form 26 meV per atom lower than grey Sn), black P (space group Cmce; measured enthalpies usually start from red P or else from white P, which lies higher) and orthorhombic S₈ (space group Fddd)."]}}, {"method": "PBEsol", "program": "VASP 6.6.1", "values": {"formation energy": -0.298}, "notes_on_the_results": {"notes": ["Its formation energy is from white Sn (space group I4_1/amd; PBEsol puts this form 30 meV per atom lower than grey Sn), black P (space group Cmce; measured enthalpies usually start from red P or else from white P, which lies higher) and orthorhombic S₈ (space group Fddd)."]}}, {"method": "revPBE", "program": "our DFT code", "caution": "Some of these results are doubtful; see the notes after them.", "values": {"formation energy": -0.245}, "vCPU_hours": 0.083, "longest_run": "Our DFT code, revPBE relaxation (9 atoms, 50 k-points, 18 steps): 19 s on 4 vCPUs (AMD EPYC)", "notes_on_the_results": {"notes": ["Its relaxation moved far from the starting structure, so its bonding may differ from the real crystal's."]}}, {"method": "RPBE", "program": "our DFT code", "caution": "Some of these results are doubtful; see the notes after them.", "values": {"formation energy": -0.243}, "vCPU_hours": 0.12, "longest_run": "Our DFT code, RPBE relaxation (9 atoms, 196 k-points, 2 steps): 18 s on 16 vCPUs (Intel Xeon)"}], "GGAs with dispersion forces": [{"method": "BEEF-vdW", "program": "VASP 6.6.1", "values": {"formation energy": -0.287}}, {"method": "optB86b-vdW", "program": "VASP 6.6.1", "values": {"formation energy": -0.305}, "notes_on_the_results": {"notes": ["Its formation energy is from white Sn (space group I4_1/amd; optB86b-vdW puts this form 23 meV per atom lower than grey Sn), black P (space group Cmce; measured enthalpies usually start from red P or else from white P, which lies higher) and orthorhombic S₈ (space group Fddd)."]}}, {"method": "optB88-vdW", "program": "VASP 6.6.1", "values": {"formation energy": -0.302}}, {"method": "PBE+D3", "program": "our DFT code", "values": {"formation energy": -0.308}, "vCPU_hours": 0.047, "longest_run": "Our DFT code, PBE+D3 relaxation (9 atoms, 50 k-points, 8 steps): 7 s on 4 vCPUs (AMD EPYC)", "notes_on_the_results": {"notes": ["Its formation energy is from white Sn (space group I4_1/amd; PBE+D3 puts this form 49 meV per atom lower than grey Sn), black P (space group Cmce; measured enthalpies usually start from red P or else from white P, which lies higher) and orthorhombic S₈ (space group Fddd)."]}}, {"method": "rev-vdW-DF2", "program": "VASP 6.6.1", "values": {"formation energy": -0.302}}, {"method": "revPBE+D3", "program": "our DFT code", "values": {"formation energy": -0.32}, "vCPU_hours": 0.054, "longest_run": "Our DFT code, revPBE+D3 relaxation (9 atoms, 50 k-points, 8 steps): 7 s on 4 vCPUs (AMD EPYC)", "notes_on_the_results": {"notes": ["Its formation energy is from white Sn (space group I4_1/amd; revPBE+D3 puts this form 96 meV per atom lower than grey Sn), black P (space group Cmce; measured enthalpies usually start from red P or else from white P, which lies higher) and orthorhombic S₈ (space group Fddd)."]}}, {"method": "rVV10", "program": "VASP 6.6.1", "values": {"formation energy": -0.29}}, {"method": "vdW-DF-cx", "program": "VASP 6.6.1", "values": {"formation energy": -0.305}, "notes_on_the_results": {"notes": ["Its formation energy is from white Sn (space group I4_1/amd; vdW-DF-cx puts this form 56 meV per atom lower than grey Sn), black P (space group Cmce; measured enthalpies usually start from red P or else from white P, which lies higher) and orthorhombic S₈ (space group Fddd)."]}}, {"method": "vdW-DF2", "program": "VASP 6.6.1", "values": {"formation energy": -0.261}}, {"method": "vdW-DF3-opt2", "program": "VASP 6.6.1", "values": {"formation energy": -0.302}, "notes_on_the_results": {"notes": ["Its formation energy is from white Sn (space group I4_1/amd; vdW-DF3-opt2 puts this form 13 meV per atom lower than grey Sn), black P (space group Cmce; measured enthalpies usually start from red P or else from white P, which lies higher) and orthorhombic S₈ (space group Fddd)."]}}], "meta-GGAs": [{"method": "LAK", "program": "VASP 6.6.1", "values": {"formation energy": -0.367}}, {"method": "MS2", "program": "VASP 6.6.1", "values": {"formation energy": -0.349}, "notes_on_the_results": {"notes": ["Its formation energy is from white Sn (space group I4_1/amd; MS2 puts this form 43 meV per atom lower than grey Sn), black P (space group Cmce; measured enthalpies usually start from red P or else from white P, which lies higher) and orthorhombic S₈ (space group Fddd)."]}}, {"method": "OFR2", "program": "VASP 6.6.1", "notes": ["In our tests this functional took one or more elements, which it isn't run on, to energies that seem too low by over 0.1 eV per atom. A compound could do the same."], "values": {"formation energy": -0.313}}, {"method": "r²SCAN", "program": "our DFT code", "values": {"formation energy": -0.362, "cohesive energy": 3.45}, "vCPU_hours": 0.13, "longest_run": "Our DFT code, r²SCAN relaxation (9 atoms, 50 k-points, 8 steps): 22 s on 4 vCPUs (Intel Xeon)"}, {"method": "r²SCAN", "program": "VASP 6.6.1", "values": {"formation energy": -0.36, "cohesive energy": 3.43}}, {"method": "r²SCAN", "program": "ABINIT 10.8.3", "values": {"formation energy": -0.356}}, {"method": "r²SCAN+D3", "program": "our DFT code", "values": {"formation energy": -0.373}, "vCPU_hours": 0.064, "longest_run": "Our DFT code, r²SCAN+D3 relaxation (9 atoms, 50 k-points, 8 steps): 9 s on 4 vCPUs (AMD EPYC)"}, {"method": "r²SCAN+D4", "program": "our DFT code", "values": {"formation energy": -0.371}, "vCPU_hours": 0.063, "longest_run": "Our DFT code, r²SCAN+D4 relaxation (9 atoms, 50 k-points, 8 steps): 8 s on 4 vCPUs (AMD EPYC)"}, {"method": "r²SCAN+rVV10", "program": "our DFT code", "values": {"formation energy": -0.373, "cohesive energy": 3.6}, "vCPU_hours": 0.1, "longest_run": "Our DFT code, r²SCAN+rVV10 relaxation (9 atoms, 50 k-points, 8 steps): 25 s on 4 vCPUs (Intel Xeon Platinum 8488C)"}, {"method": "SCAN", "program": "VASP 6.6.1", "values": {"formation energy": -0.354}}, {"method": "r²SCAN+rVV10, corrected for spin–orbit coupling", "program": "our DFT code", "structure_from": "r²SCAN+rVV10", "spin_orbit_shift_from": {"formation energy": "r²SCAN+rVV10+SOC in our DFT code"}, "values": {"formation energy": -0.371}, "vCPU_hours": 0.031, "longest_run": "Our DFT code, r²SCAN+rVV10+SOC single point with band energies (9 atoms, 32 k-points, bands at 11 k-points): 7 s on 16 vCPUs (AMD EPYC)"}, {"method": "r²SCAN, corrected for spin–orbit coupling", "program": "our DFT code", "structure_from": "r²SCAN", "spin_orbit_shift_from": {"formation energy": "r²SCAN+SOC in our DFT code"}, "values": {"formation energy": -0.36}, "vCPU_hours": 0.04, "longest_run": "Our DFT code, r²SCAN+SOC single point with band energies (9 atoms, 32 k-points, bands at 12 k-points): 9 s on 16 vCPUs (Intel Xeon)"}], "hybrid functionals": [{"method": "B3LYP", "program": "our DFT code", "caution": "Some of these results are doubtful; see the notes after them.", "values": {"formation energy": -0.28}, "vCPU_hours": 0.69, "longest_run": "Our DFT code, B3LYP relaxation (9 atoms, 25 k-points, 20 steps): 69 s on 16 vCPUs (AMD EPYC)", "notes_on_the_results": {"notes": ["Its relaxation moved far from the starting structure, so its bonding may differ from the real crystal's."]}}, {"method": "HSE06", "program": "our DFT code", "values": {"formation energy": -0.326}, "vCPU_hours": 0.4, "longest_run": "Our DFT code, r²SCAN relaxation (9 atoms, 50 k-points, 8 steps): 22 s on 4 vCPUs (Intel Xeon)"}, {"method": "HSE06", "program": "VASP 6.6.1", "values": {"formation energy": -0.319}}, {"method": "HSE06+D3", "program": "our DFT code", "values": {"formation energy": -0.359}, "vCPU_hours": 0.36, "longest_run": "Our DFT code, HSE06 single point with band energies (9 atoms, 4×4×4 k-mesh, bands at 4 k-points): 43 s on 16 vCPUs (Intel Xeon)"}, {"method": "HSEsol", "program": "our DFT code", "values": {"formation energy": -0.344}, "vCPU_hours": 0.89, "longest_run": "Our DFT code, HSEsol relaxation (9 atoms, 25 k-points, 8 steps): 2.2 min on 16 vCPUs (AMD EPYC)"}, {"method": "PBE0", "program": "our DFT code", "values": {"formation energy": -0.329}, "vCPU_hours": 0.32, "longest_run": "Our DFT code, r²SCAN relaxation (9 atoms, 50 k-points, 8 steps): 22 s on 4 vCPUs (Intel Xeon)"}, {"method": "r²SCAN0", "program": "our DFT code", "values": {"formation energy": -0.376}, "vCPU_hours": 0.33, "longest_run": "Our DFT code, r²SCAN0 single point with band energies (9 atoms, 50 k-points, bands at 5 k-points): 34 s on 16 vCPUs (Intel Xeon)"}, {"method": "r²SCANh", "program": "our DFT code", "values": {"formation energy": -0.368}, "vCPU_hours": 0.29, "longest_run": "Our DFT code, r²SCANh relaxation (9 atoms, 25 k-points, 6 steps): 26 s on 16 vCPUs (Intel Xeon)"}, {"method": "HSE06, corrected for spin–orbit coupling", "program": "our DFT code", "structure_from": "HSE06", "spin_orbit_shift_from": {"formation energy": "r²SCAN+SOC in our DFT code"}, "values": {"formation energy": -0.325}, "vCPU_hours": 0.28, "longest_run": "Our DFT code, HSE06+SOC single point with band energies (9 atoms, 25 k-points, bands at 2 k-points): 58 s on 16 vCPUs (AMD EPYC)"}]}, "without_a_value": [{"methods": ["AM05 in VASP"], "why": "It ran, and gave no value of this that we count. Its report says: Elemental S couldn't be calculated in AM05, so there is no formation energy."}, {"methods": ["revTPSS in VASP"], "why": "Our set-up doesn't run it."}, {"methods": ["r²SCAN-L in VASP"], "why": "Our set-up doesn't run it."}], "notes_on_the_results": {"notes_on_several_methods": [{"methods": ["BLYP", "PBE", "revPBE", "RPBE", "BEEF-vdW", "optB88-vdW", "rev-vdW-DF2", "rVV10", "vdW-DF2", "LAK", "OFR2", "r²SCAN", "r²SCAN+D3", "r²SCAN+D4", "r²SCAN+rVV10", "SCAN", "r²SCAN+rVV10, corrected for spin–orbit coupling", "r²SCAN, corrected for spin–orbit coupling", "B3LYP", "HSE06", "HSE06+D3", "HSEsol", "PBE0", "r²SCAN0", "r²SCANh", "HSE06, corrected for spin–orbit coupling"], "note": "Its formation energy is from grey Sn (space group Fd-3m), black P (space group Cmce; measured enthalpies usually start from red P or else from white P, which lies higher) and orthorhombic S₈ (space group Fddd)."}, {"methods": ["BLYP", "revPBE", "RPBE", "B3LYP"], "note": "Its layers, chains or molecules are all but unbound in this functional, so its volume probably depends on where the relaxation stopped."}]}}